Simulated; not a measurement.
{"formula": "Sc2TiRh5B2", "space_group": "P4/mbm", "property": "optical response and colour of a metal", "method": {"name": "r²SCAN", "program": "dft", "known_error": "In our tests on 21 metals, its reflectance near 633 nm missed the measured one by 4 percentage points in the median, but by 19 to 28 in copper, TiN and AuAl₂, and in an earlier test by 38 in VN."}, "notes": ["The spectrum is that of independent particles, without local fields or spin–orbit coupling. The free electrons' damping isn't calculated, but taken as 0.1 eV. The transitions between bands are smeared by 0.1 eV, and their lifetimes, which would smooth peaks and dips, are left out.", "A reflectance is a flat surface's at normal incidence, and the colour is that of its mirror reflection in daylight. They and ε are means over polarisations. The film is free-standing and has that mean ε, and the sunlight is AM1.5G. The sphere is far smaller than the wavelength, and a value for a range is a mean over photon energy. The dip is the lowest clear local minimum from 390 to 750 nm, and its place is only rough.", "The lowest plasmon is taken as the first energy at which ε₁ rises through zero with an ε₂ under 2, or under 5 if that zero is sharp. The strongest peak of energy loss can lie far higher. Over 8 eV ε₁ often grazes zero, so the plasmon can be many eV wide, and another zero could have counted. Its energy hasn't been tested against measurement."], "caution": "Some of these results are doubtful; see the notes after them.", "structure": {"cell": {"a": 9.279, "c": 3.109}, "sites": [["Sc", "4g", 0.1743, 0.6743, 0], ["Ti", "2a", 0, 0, 0], ["Rh", "2c", 0, 0.5, 0.5], ["Rh", "8j", 0.0712, 0.2175, 0.5], ["B", "4g", 0.3773, 0.8773, 0]], "relaxed_in": "r²SCAN", "starting_structure": "a calculated one from the Materials Cloud three-dimensional crystals database, as copied in the data set Massive Atomic Diversity"}, "values": {"unscreened_plasma_energy_of_free_electrons_eV": 3.4, "least_unscreened_plasma_energy_over_polarisations_eV": 1.29, "polarisation_of_plasmon_and_onset": "along c", "lowest_plasmon_eV": 13.8, "interband_onset_eV": null, "reflectance_percent": {"450 nm": 48, "550 nm": 46, "633 nm": 45, "650 nm": 46}, "permittivity_at_633_nm": {"ε1": 8.0, "ε2": 17}, "dip_in_reflectance": {"wavelength_nm": 630, "reflectance_percent": 45}, "interband_ε2": {"0.5 eV": 50, "0.75 eV": 50, "1 eV": 30, "1.25 eV": 21, "1.5 eV": 18, "2 eV": 17, "3 eV": 21, "5 eV": 13}, "colour_CIELAB": {"L*": 73, "a*": 1, "b*": -2, "C*": 2}, "sunlight_absorbed_by_an_opaque_piece_percent": 47, "daylight_through_a_10_nm_film_percent": 26, "width_of_hyperbolic_range_eV": 0.0, "absorption_of_a_small_sphere_in_water_um2_per_um3": {"400 to 700 nm": 10, "700 to 1350 nm": 5.6}, "mean_interband_ε2_from_800_to_2500_nm": 33}, "ground_state": {"method": "r²SCAN", "program": "dft", "energy_above_hull_meV_per_atom": 0, "magnetic_order": "none"}, "notes_on_the_results": {"notes": ["The free electrons' plasma energy is 3.40 eV (1.3 across c and 5.6 along c). The plasmon is given for light polarised along c, where the crystal conducts best. That polarisation's ε₁ first rises through zero at 1.75 eV, but with an ε₂ of 12 that is too damped to count as a plasmon. The lowest zero that is sharp, or has little loss, is the plasmon at 13.80 eV.", "Up to 8 eV, the mean ε₂ of the transitions between bands has a local peak of 21 at 3.1 eV. For light polarised along c, the ε₂ of the transitions between bands is already over 1 at 0.3 eV, the lowest energy that is looked at, so no onset is given. A clear window, in which it stays under 1 just above the plasmon, is looked for only where the plasmon lies under 5 eV.", "At 633 nm, depending on the polarisation, it reflects 47% across c and 42% along c, a contrast of 6 points by the unrounded values.", "The absorption of a small sphere of it in water has no strong, clear peak between 0.5 and 5 eV, but rises to 42 μm² per μm³ by 5 eV. The sphere's plasmon needs ε₁ near −3.5 and a small ε₂.", "From 0.3 eV, the lowest energy that is looked at, to 1.75 eV, ε₁ is negative for one polarisation and positive for another, and that is the widest of several such stretches. But to count as hyperbolic it has to be larger in size than ε₂ in both, and no such range is 0.05 eV wide. Within that stretch it comes nearest at 0.44 eV, where ε is 41 + 50i across c and −111 + 77i along c.", "Its free electrons move almost only along one direction. Such a metal often opens a gap by a Peierls distortion, which needs a larger cell or less symmetry than the relaxation allows."]}, "run_times": {"this_property": ["r²SCAN single point with independent-particle optics (20 atoms, 224 k-points, 164 empty bands): 55 min on 4 vCPUs (AMD EPYC)."]}}